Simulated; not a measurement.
{"formula": "KNa4I5", "space_group": "Immm", "property": "effective masses", "method": {"name": "r²SCAN+rVV10 without spin–orbit coupling or phonons, as the bare bands' conductivity masses, averaged over each edge's carriers at 300 K", "program": "The DFT code and BoltzTraP2 26.3.1", "known_error": "In our tests against HSE06 with spin–orbit coupling, r²SCAN's mean masses were 8% off for the electrons of 12 semiconductors and 13% off for the holes of nine, which were mostly too light."}, "notes": ["A carrier's mass is the harmonic mean over directions.", "The distance to the next band is the least at one k-point, among the states within 0.1 eV of the edge.", "Spin–orbit coupling on its heavy atoms can change the masses markedly.", "The remaining notes are on the crystal's structure and ground state.", "The gap of a halide in r²SCAN+rVV10 is typically 25 to 35% too narrow, by our tests.", "With spin–orbit coupling a gap in r²SCAN+rVV10 is usually too narrow, so it needn't be nearer the real one than the gap without."], "values": {"electron_mass_mₑ": 0.3, "electron_masses_by_direction_mₑ": {"along a": 0.3, "along c": 0.3, "along b": 0.31}, "electron_density_of_states_mass_mₑ": 0.3, "effective_density_of_conduction_states_at_300_K_per_cm3": 4e+18, "conduction_bottom_at": "Γ", "distance_to_the_next_conduction_band_eV": 1.12, "hole_mass_mₑ": 2.0, "hole_masses_by_direction_mₑ": {"along a": 1.5, "along b": 2.0, "along c": 3.1}, "hole_density_of_states_mass_mₑ": 3.0, "effective_density_of_valence_states_at_300_K_per_cm3": 1.3e+20, "valence_top_at": "Γ", "distance_to_the_next_valence_band_eV": 0.0}, "structure": {"cell": {"a": 4.584, "b": 6.582, "c": 23.106}, "sites": [["K", "2a", 0, 0, 0], ["Na", "4i", 0, 0, 0.2046], ["Na", "4i", 0, 0, 0.3982], ["I", "2d", 0.5, 0, 0.5], ["I", "4j", 0.5, 0, 0.1098], ["I", "4j", 0.5, 0, 0.3013]], "relaxed_in": "r²SCAN+rVV10", "starting_structure": "a calculated one from the Alexandria database"}, "ground_state": {"method": "r²SCAN+rVV10", "program": "dft", "energy_above_hull_meV_per_atom": 13, "magnetic_order": "none"}, "run_times": {"this_property": ["r²SCAN+rVV10 single point with band energies, 2 runs (10 atoms, 25 k-points): 13 s (bands at 40 k-points) and 24 s (bands at 39 k-points) on 4 vCPUs (Intel Xeon).", "r²SCAN+rVV10 single point with band energies, 4 runs (10 atoms, 25 k-points): from 10 s (bands at 98 k-points) to 42 s (bands at 320 k-points) on 16 vCPUs (Intel Xeon), summing to 88 s.", "BoltzTraP2, band interpolation and Boltzmann transport (10 atoms, 10 bands, 301 irreducible k-points): 20 s on 4 vCPUs (AMD EPYC).", "Together these used 27 vCPU-minutes."]}}